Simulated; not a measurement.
{"formula": "UCu4Ag", "space_group": "F-43m", "property": "altermagnetism and spin splitting", "method": {"name": "r²SCAN", "program": "dft", "known_error": "Its classing of a given order agreed with a second analysis for all 137 antiferromagnets in our tests, so it is as sure as the calculated order and structure."}, "notes": ["These values belong to the calculated collinear order, which may well not be the real one, and another order would have others.", "The values leave out spin–orbit coupling.", "The remaining notes are on the crystal's structure and ground state.", "A partly filled 5f shell has several states in r²SCAN, and a calculation can end in one that is up to 0.1 eV per atom above the lowest, with another gap and another ranking of the magnetic orders. In our tests, r²SCAN's volumes for metals with moments on uranium ran from 4% too small to 7% too large.", "The moments on uranium are the spins alone, without the orbital moment, which opposes the spin and is usually as large or larger. The real moments on uranium, and their order, may be quite different, and in many such metals they vanish.", "DFT can miss strong correlation in the 5f bands of uranium, so the real states at the Fermi level may be quite different.", "r²SCAN can give a metal moments that are too large, or that the real one lacks, and can choose the wrong order."], "values": {"is_altermagnet": false, "largest_spin_moment_within_a_sphere_μB": 2.3}, "structure": {"cell": {"a": 7.143}, "sites": [["U", "4a", 0, 0, 0], ["Cu", "16e", 0.6237, 0.6237, 0.6237], ["Ag", "4c", 0.25, 0.25, 0.25]], "relaxed_in": "r²SCAN", "starting_structure": "a calculated one from the Materials Project"}, "ground_state": {"method": "r²SCAN", "program": "dft", "energy_above_hull_meV_per_atom": 0, "magnetic_order": "antiferromagnetic"}, "notes_on_the_results": {"notes": ["In the calculated order, spins are opposed in 2/3 of the U–U pairs at 5.05 Å and in 1/3 at 7.14 Å. The real crystal's pattern can be another.", "It isn't an altermagnet, since a translation takes one spin's atoms to the other's, which makes the two spins' bands the same at every k-point. None of the orders that were searched is one."]}}